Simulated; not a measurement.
{"step": "SiH4* + Br* → SiH3* + HBr*", "face": "hexagonal MoSi₂(10-11)", "about": "Part of a network of reactions for the thermal atomic layer deposition of MoSi2 on itself. The slab was cut from the crystal at rev-vdW-DF2's lattice (a = 4.612, c = 6.600 Å), and is 6.8 Å thick, with its lowest 45% of atoms held and Si outermost. In rev-vdW-DF2 it had the lowest surface energy, by only 0.7%, of 24 endings of 6 low-index faces that aren't polar, each in its smallest cell, at chemical potentials midway between those of the film's equilibria with its two neighbouring solids. In rev-vdW-DF2's tests of this slab with Cl, CO and an adatom, a finer k-mesh than the energies' moved an energy of adsorption by up to 0.02 eV (1.5%), a wider cell (where the site was the same) by 0.02 eV (1.3%), and more held layers by 0.03 eV (2.0%), where the percentages are of those energies' mean size. The solid MoSi2 of a cycle's reactions is the usual form, against which this one's static energy is +0.028 eV an atom in rev-vdW-DF2. The film is taken to be this form of the crystal, though it may grow in another, or be amorphous.", "method": "Plane-wave PAW DFT in our DFT code. rev-vdW-DF2 made the structures and vibrations, from starts that learned potentials proposed, and r²SCAN+rVV10, optB88-vdW and RPBE are single points on those structures. optB88-vdW is close kin to rev-vdW-DF2, so their agreement shows little, and RPBE has no dispersion, so it binds large fragments too weakly. A star marks what is adsorbed. Each fragment is alone in its cell on a clean face, where a film that grows is crowded and rough. Energies are electronic, with no zero-point energy unless they say so. The slab is Mo18Si42, with its lowest 27 atoms held, in a cell of 1.07 nm² by 25 Å, with a dipole correction. Its k-mesh is 2×2 shifted for structures and 3×3 for energies, which are extrapolated from a Gaussian smearing of 0.2 eV. Each energy had a search for lower electronic states. rev-vdW-DF2's also tested for a magnet, and the other methods have spin only where it found one. Wavenumbers are with the slab held still, so by the reduced mass the stretch of a bond to one of its atoms is too low, by up to about half where that atom is much the lighter. Reactants and products are each at their lowest found, and apart, from runs that aren't among those timed here. For a metal complex that any cycle doses, a whole silane, H2, O2, O3 and N2O, that is only among the forms in which it lands from the gas. Atoms count as bonded within 1.22 times the sum of their covalent radii plus 0.1 Å, and hollows of different stacking aren't told apart.", "search": "The learned potential PET-MAD began 36 scans and 80 guesses with the bonds half made, and refined the lowest, which it also tried at 24 other places. Another learned potential climbed from 32 copies of the lowest tops. DFT tried 4 of the lowest paths, and a lower one may exist. Moves between sites and conformers are taken to be faster than the step. One calculator jumped between all these structures, which is the likely cause of any warning on its trajectory's energy.", "known_errors": ["Against 15 barriers of small molecules on Ru, Rh, Ir and NiAl, derived from measurements (three are those of functionals that match molecular beams, one of them RPBE), the mean absolute error was 0.41 eV (46% of the mean size) in rev-vdW-DF2, 0.50 (55%) in r²SCAN+rVV10, 0.35 (39%) in optB88-vdW and 0.16 (18%) in RPBE. On average rev-vdW-DF2 put the 7 from the gas 0.56 eV (77%) too low, the 5 splittings on the surface 0.29 eV (31%) too low and the 3 recombinations 0.28 eV (22%) too high. In rev-vdW-DF2, 29 differences between them of over 0.2 eV (0.87 on average) were 58% off, and 86% had the right sign. So rev-vdW-DF2 missed our pass mark (0.2 eV and 25%, with differences under 50% off and 85% right in sign). RPBE met it. Trends between faces are barely tested. No measured case had a halogen, a precursor or a large ligand, or was on Mo or a silicide.", "A random 162 steps were searched again on PET-MAD alone, about three times as hard and from another seed. In rev-vdW-DF2 its top was over 0.1 eV lower (about 14% of a typical barrier) in 24, and that much higher in 11. Only 10 of the lower ones were converged saddles that lead to the products, and those were at most 0.5 eV lower.", "As a test of the program alone, VASP made r²SCAN+rVV10 single points on the same structures for 1099 steps of smaller fragments without spin. Its barriers differed from our DFT code's by a mean 0.004 eV (0.6% of their mean size), and by at most 0.03."], "outcome": "The top is a saddle that was converged on DFT's forces, with a negative curvature along its mode. DFT relaxations from its two sides gave the structures before and after it. Those could stop at 0.05 eV/Å, so either may be a shelf and no true minimum.", "top_above_the_reactants_eV": {"rev-vdW-DF2": 1.73, "r²SCAN+rVV10": 1.93, "optB88-vdW": 1.81, "RPBE": 1.83, "range": "0.20 eV, 11% of their mean size (0.20 eV without RPBE)"}, "reaction_energy_eV": {"rev-vdW-DF2": 0.6, "r²SCAN+rVV10": 0.6, "optB88-vdW": 0.74, "RPBE": 0.6, "range": "0.14 eV, 22% of their mean size (0.14 eV without RPBE)", "signs": "agree"}, "rates": {"about": "By transition-state theory, at kT/h over the highest in free energy of the top and the two sides, with no tunnelling, diffusion or count of equivalent paths. Where two fragments meet, a constant is per site, and is to be multiplied by both coverages. The adsorbate's atoms vibrate harmonically on a rigid slab, with imaginary modes and those under 50 cm⁻¹ raised to that, which understates the entropy of what is loosely bound.", "°C": [200, 300, 400], "forward": {"rev-vdW-DF2_zero_point_change_to_the_top_eV": -0.1, "rev-vdW-DF2_prefactor_over_the_top_at_300_°C_per_s": "4.4e+11", "log10_rate_constant_per_s": {"rev-vdW-DF2": [-5.7, -2.6, -0.5], "r²SCAN+rVV10": [-7.8, -4.4, -2.0], "optB88-vdW": [-6.6, -3.4, -1.1], "RPBE": [-6.8, -3.6, -1.3], "range": [2.1, 1.8, 1.5], "range_without_RPBE": [2.1, 1.8, 1.5]}}, "backward": {"rev-vdW-DF2_zero_point_change_to_the_top_eV": -0.04, "rev-vdW-DF2_prefactor_over_the_top_at_300_°C_per_s": "5.2e+12", "log10_rate_constant_per_s": {"rev-vdW-DF2": [1.1, 3.1, 4.6], "r²SCAN+rVV10": [-1.0, 1.4, 3.1], "optB88-vdW": [1.7, 3.7, 5.0], "RPBE": [0.0, 2.2, 3.8], "range": [2.7, 2.3, 1.9], "range_without_RPBE": [2.7, 2.3, 1.9]}}}, "in_rev-vdW-DF2": {"apart": {"SiH4*": "no bond to the slab", "Br*": "Br to 1 Mo and 1 Si", "HBr*": "no bond to the slab", "SiH3*": "Si to 1 Mo and 1 Si; H to 1 Mo"}, "along_the_path": {"before": {"eV_against_the_top_on_the_structures_mesh": -1.34, "parting_Si1–H4_Å": 1.5, "forming_H4–Br6_Å": 4.0, "bonded": "Br to 1 Si"}, "top": {"eV_against_the_top_on_the_structures_mesh": 0.0, "parting_Si1–H4_Å": 1.81, "forming_H4–Br6_Å": 1.77, "bonded": "Si to 1 Si; Br to 1 Si"}, "after": {"eV_against_the_top_on_the_structures_mesh": -0.82, "parting_Si1–H4_Å": 4.09, "forming_H4–Br6_Å": 1.46, "bonded": "Si to 1 Si"}}, "at_the_top": {"bonds_to_the_slab_Å": {"Si1–Si(s)": [2.59], "Br6–Si(s)": [2.89]}, "own_bonds_Å": {"Si1–H2": 1.5, "Si1–H3": 1.5, "Si1–H4": 1.81, "Si1–H5": 1.5, "H4–Br6": 1.77}, "bader_charge_e": -0.25, "bader_charges_e": {"Si1": 2.01, "H2": -0.63, "H3": -0.63, "H4": -0.05, "H5": -0.62, "Br6": -0.32}, "work_function_eV": {"clean": 5.07, "with_it": 5.15}, "largest_move_of_a_slab_atom_Å": 0.19, "wavenumbers_cm-1": "796i 47 53 77 79 142 184 226 411 484 679 793 871 913 951 2109 2125 2149", "structure_Å": "Si1 0.00 0.00 2.13; H2 0.81 1.22 1.80; H3 0.86 -0.94 2.91; H4 -1.06 -1.31 1.47; H5 -1.18 0.47 2.93; Br6 -2.13 -2.65 1.89; Si(s) -0.21 -0.38 -0.43; Si(s) -3.23 -3.71 -0.56"}}, "notes": ["SiH4* is taken as it lands from the gas, with no full bond from its Si to the slab. A form with one may be much lower, and may be the one in which it lands on another face."], "notes_on_the_results": {"doubts": ["Br* moves an atom of the slab by 0.8 Å, so it doesn't simply lie on the face as that was cut."]}, "run_times": ["a search for a fragment's poses with the learned potential PET-MAD (65 atoms): 149 s on 16 vCPUs (AMD EPYC).", "a search for a step's saddles with the learned potential PET-MAD (66 atoms): 5,015 s on 16 vCPUs (Intel Xeon).", "rev-vdW-DF2 search for a saddle and its ends in our DFT code, with the learned potential PET-MAD choosing the steps, 2 runs (66 atoms): 316 to 1,046 s each on 16 vCPUs (AMD EPYC).", "rev-vdW-DF2 relaxation of a slab in our DFT code (60 atoms): 35 s on 16 vCPUs (Intel Xeon).", "rev-vdW-DF2 single point on a slab in our DFT code, with a search for lower electronic states, 3 runs (60 to 66 atoms): 21 to 195 s each on 16 vCPUs (AMD EPYC, Intel Xeon).", "r²SCAN+rVV10 single point on a slab in our DFT code, with a search for lower electronic states, 2 runs (60 to 66 atoms): 94 to 101 s each on 16 vCPUs (AMD EPYC, Intel Xeon).", "optB88-vdW single point on a slab in our DFT code, with a search for lower electronic states, 2 runs (60 to 66 atoms): 38 to 53 s each on 16 vCPUs (Intel Xeon).", "RPBE single point on a slab in our DFT code, with a search for lower electronic states, 2 runs (60 to 66 atoms): 33 to 43 s each on 16 vCPUs (Intel Xeon).", "searches for saddles and their ends with a learned potential, and not DFT (66 atoms): 7 s on one shared H100.", "rev-vdW-DF2 force constants of an adsorbate by finite differences in our DFT code (66 atoms): 406 s on 16 vCPUs (AMD EPYC)."]}